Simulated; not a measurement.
{"formula": "UB2O6", "space_group": "C2/c", "property": "Seebeck coefficient against doping and temperature", "of": {"carriers": "holes"}, "method": {"name": "Boltzmann equation at a constant relaxation time, on r²SCAN's bands with spin–orbit coupling and without rVV10", "program": "The DFT code and BoltzTraP2 26.3.1", "known_error": "In our only tests with gaps over 1 eV in r²SCAN, on three oxides and TiCoSb, whose gaps reach 2.2 eV, it fell short of all 14 measured coefficients, typically by a third. Our checks add no k-points between the lines that a note describes, so a value can occasionally be off by several times what they show, above all where many bands cross near an edge, as in a supercell."}, "notes": ["Each mass is that of one parabolic band with as many holes and the same conductivity or Seebeck coefficient.", "The values without an axis are for grains of all orientations side by side. In so low a symmetry the axes are the conductivity's principal ones, which are found anew at each doping and temperature.", "While one sign of carrier conducts, the coefficient depends on how the relaxation time changes with energy, and not on its length. The second set of values has scattering in proportion to the density of states, which in doped crystals missed measurements by more, nearly always falling short, and sometimes had the wrong sign.", "Doping only moves the Fermi level in the static crystal's bands, which is crude at 10²¹ per cm³. Phonon drag and polarons are left out, and whether the crystal can be so doped or so heated isn't calculated.", "The remaining notes are on the crystal's structure and ground state.", "Where empty 5f levels set the gap, that in r²SCAN+rVV10 can be far narrower than a hybrid functional's, and we haven't tested it against measurement.", "With spin–orbit coupling a gap in r²SCAN+rVV10 is usually too narrow, so it needn't be nearer the real one than the gap without."], "caution": "Some of these results are doubtful; see the notes after them.", "structure": {"cell": {"a": 12.511, "b": 4.169, "c": 10.215, "beta": 122.77}, "sites": [["U", "4e", 0, 0.2255, 0.25], ["B", "8f", 0.1998, 0.3682, 0.7511], ["O", "8f", 0.0913, 0.2307, 0.4565], ["O", "8f", 0.1046, 0.2586, 0.7608], ["O", "8f", 0.1994, 0.3021, 0.233]], "relaxed_in": "r²SCAN+rVV10", "starting_structure": "a measured one from the Crystallography Open Database"}, "values": {"net_doping_per_cm3": [1e+18, 1e+19, 1e+20, 1e+21], "seebeck_coefficient_microvolt_per_K": {"300 K": [691, 493, 298, 128], "600 K": [783, 585, 388, 197], "900 K": [819, 621, 423, 226]}, "seebeck_coefficient_with_scattering_by_density_of_states_microvolt_per_K": {"300 K": [628, 430, 236, 80], "600 K": [738, 539, 343, 165], "900 K": [794, 595, 398, 208]}, "seebeck_coefficient_by_axis_microvolt_per_K": {"best conducting": {"300 K": [707, 509, 315, 144], "600 K": [797, 599, 401, 208], "900 K": [829, 631, 432, 234]}, "second": {"300 K": [670, 472, 276, 96], "600 K": [751, 553, 356, 166], "900 K": [788, 590, 392, 195]}, "third": {"300 K": [661, 463, 267, 99], "600 K": [765, 567, 370, 188], "900 K": [811, 613, 415, 221]}}, "conductivity_over_relaxation_time_1e18_per_ohm_m_s": {"300 K": [0.0056, 0.056, 0.55, 4.5], "600 K": [0.0042, 0.042, 0.42, 3.9], "900 K": [0.0036, 0.036, 0.36, 3.4]}, "conductivity_over_relaxation_time_by_axis_1e18_per_ohm_m_s": {"best conducting": {"300 K": [0.01, 0.1, 0.99, 8.9], "600 K": [0.0086, 0.086, 0.86, 8.2], "900 K": [0.0078, 0.078, 0.77, 7.5]}, "second": {"300 K": [0.0052, 0.052, 0.5, 3.6], "600 K": [0.0031, 0.031, 0.31, 2.6], "900 K": [0.0023, 0.023, 0.23, 2.0]}, "third": {"300 K": [0.0015, 0.015, 0.15, 0.95], "600 K": [0.00094, 0.0094, 0.092, 0.8], "900 K": [0.00076, 0.0076, 0.075, 0.7]}}, "fermi_level_below_the_valence_band_top_eV": {"300 K": [-0.15, -0.09, -0.02, 0.06], "600 K": [-0.35, -0.23, -0.11, 0.02], "900 K": [-0.58, -0.4, -0.22, -0.03]}, "conductivity_mass_in_electron_masses": {"300 K": [5.0, 5.0, 5.2, 6.3], "600 K": [6.7, 6.7, 6.7, 7.3], "900 K": [7.8, 7.8, 7.9, 8.2]}, "seebeck_mass_in_electron_masses": {"300 K": [4.6, 4.6, 4.7, 4.9], "600 K": [4.7, 4.7, 4.7, 4.7], "900 K": [4.2, 4.2, 4.1, 4.0]}, "highest_power_factor_over_relaxation_time_1e10_W_per_m_K2_s": {"300 K": 7.6, "600 K": 15, "900 K": 17}, "doping_at_that_power_factor_per_cm3": {"300 K": 7e+20, "600 K": 1e+21, "900 K": 1e+21}, "seebeck_coefficient_at_that_power_factor_microvolt_per_K": {"300 K": 155, "600 K": 197, "900 K": 226}, "gap_of_these_bands_eV": 2.4}, "ground_state": {"method": "r²SCAN+rVV10", "program": "dft", "energy_above_hull_meV_per_atom": 0, "magnetic_order": "none"}, "notes_on_the_results": {"notes": ["Those differ slightly, which adds to the error of any difference between the runs, and can by itself fail a check.", "The holes are so heavy that they may hop rather than move in bands, which the calculation assumes.", "The bands have a gap of 2.40 eV, against a gap of 2.77 eV without spin–orbit coupling. r²SCAN puts empty f bands too low and filled ones too high, so these results would be unreliable if the narrow f bands of U lay near a band edge, which this calculation doesn't tell.", "Within 0.3 eV of their top, the valence bands have maxima at Γ (one valley) and at the zone-boundary point k = (0, 0, 0.5) (one valley, 0.09 eV lower). Here k is in the reciprocal axes of the conventional cell. Valleys with a barrier of under 15 meV between them count as one. Where two bands cross, the interpolation can make the crossing look like a valley.", "The sums count the calculated bands' states within 1.2 eV of the band edges, with BoltzTraP2's limit on the Fermi function's argument (fd._FD_XMAX) set to 60. For the second set, our script finds the mean squared velocity at each energy in bins of 0.005 meV, on up to eight randomly shifted k-meshes.", "BoltzTraP2 interpolated the bands from 275 k-points that symmetry leaves distinct, and misses further points near the edges by about 1 meV. The crystal's lattice planes lie up to 8.6 Å apart, so each k-point near a band edge was put on a line of 16 across the zone, at right angles to those planes. As a check, the sums were repeated with lines of half as many, and with a Fourier series that is smoother from one line to the next, each time with other random shifts. That changes the given tables of Seebeck coefficients and conductivities by 3% or less, with a coefficient's size taken as at least 86 μV/K and at most 500.", "The highest power factor is sought among the dopings of 10¹⁷ to 10²¹ per cm³ that give the coefficient the carriers' own sign, and leave the Fermi level within 0.5 eV of the gap. At 600 and 900 K it is still rising at one of those limits."]}, "run_times": {"this_property": ["r²SCAN single point (18 atoms, 48 k-points): 14 s on 4 vCPUs (AMD EPYC).", "r²SCAN single point (18 atoms, 180 k-points): 10 s on 16 vCPUs (AMD EPYC).", "r²SCAN single point with band energies (18 atoms, 48 k-points, bands at 90 k-points): 10 s on 16 vCPUs (AMD EPYC).", "r²SCAN single point with band energies (18 atoms, 48 k-points, bands at 28 k-points): 16 s on 4 vCPUs (AMD EPYC).", "r²SCAN+SOC single point with band energies, 2 runs (18 atoms, 48 k-points): 16 s (bands at 56 k-points) and 16 s (bands at 64 k-points) on 16 vCPUs (AMD EPYC).", "r²SCAN+SOC single point with band energies (18 atoms, 48 k-points, bands at 201 k-points): 8.6 min on 16 vCPUs (Intel Xeon).", "BoltzTraP2, band interpolation and Boltzmann transport, 3 runs (18 atoms, 15 bands): from 24 s (143 irreducible k-points) to 35 s (275 irreducible k-points) on 4 vCPUs (Intel Xeon), summing to 89 s.", "BoltzTraP2, band interpolation and search for valleys (18 atoms, 15 bands, 80 irreducible k-points): 3 s on 4 vCPUs (AMD EPYC).", "Together these used 2.7 vCPU-hours."]}}